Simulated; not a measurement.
{"series": "Core levels of the products of the adsorption of the compounds MH4 on bare Ir(111)", "what_changes": "the central atom M", "about": "These values are gathered from the members' own records, and the series may have further members that aren't given here. A pair of members is compared in the methods that have both. The methods disagree on it if two put it in opposite orders, each by more than any stated margin, and it's otherwise too close to tell if one is within that margin. Signs are counted likewise. A percentage is null where the mean size is within the margin. Agreement between methods doesn't show that they're right.", "quantities": [{"quantity": "shift of the named atom's line from the free molecule's, in eV", "methods_and_checks": ["Plane-wave PAW DFT in VASP 6.6.1, as the difference of total energies with and without a core hole, corrected on a surface for the hole's periodic images. Each functional takes the same structure, which r²SCAN+rVV10 in our DFT code relaxed, mostly from a learned potential's proposal. Each element's binding energies are tied to one measured line, so the functionals' agreement on their size shows little, and it's their changes between members that test them. The runs have a frozen core, and on our test molecules r²SCAN's 2p shifts of Al, Si, P and S were on average 6 to 7% larger than all-electron PySCF's, by up to 0.6 eV, and some metals' were off by as large a share or more. A small shift whose initial- and final-state parts nearly cancel can be off by a larger one. A member with unlike atoms of an element gives the sort that its note names. Unless the quantity names an element, that atom can be of another element from one member to the next, as the one that binds comes first. Outside metals each face has its own zero, its vacuum level, so a change of binding energy between faces includes that of their potentials, and spectra wouldn't show it as it stands. Members can differ in their site and coverage, and their own records have the known errors."], "members": [{"member": "SiH4", "note": "2p3/2 of Si in SiH, bonded to H, and to 3 Ir of the surface; counted from free SiH4's Si bonded to 4 H; its sort is unchecked against measurements", "r²SCAN": -1.68, "RPBE": -1.87, "PBEsol": -1.52}, {"member": "GeH4", "note": "3d5/2 of Ge in GeH, bonded to H, and to 3 Ir of the surface; counted from free GeH4's Ge bonded to 4 H; its sort is unchecked against measurements", "r²SCAN": -1.98, "RPBE": -2.07, "PBEsol": -1.78}], "agreement": {"margin": 0.1, "all methods": {"on_each_member's_sign": {"agree": 2, "disagree": 0}, "on_each_pair's_order": {"agree": 1, "disagree": 0}}, "RPBE against r²SCAN": {"on_each_member's_sign": {"agree": 2, "disagree": 0}, "on_each_pair's_order": {"agree": 1, "disagree": 0}, "mean_difference": -0.14, "mean_absolute_difference_as_percent_of_the_mean_size": 7.7, "mean_absolute_difference_in_changes_between_members_as_percent_of_their_mean_size": 33.3}, "PBEsol against r²SCAN": {"on_each_member's_sign": {"agree": 2, "disagree": 0}, "on_each_pair's_order": {"agree": 1, "disagree": 0}, "mean_difference": 0.18, "mean_absolute_difference_as_percent_of_the_mean_size": 9.8, "mean_absolute_difference_in_changes_between_members_as_percent_of_their_mean_size": 13.3}}}, {"quantity": "shift from the substrate's own line, of a surface atom that the species has changed, in eV", "methods_and_checks": ["Plane-wave PAW DFT in VASP 6.6.1, as the difference of total energies with and without a core hole, corrected on a surface for the hole's periodic images. Each functional takes the same structure, which r²SCAN+rVV10 in our DFT code relaxed, mostly from a learned potential's proposal. Each element's binding energies are tied to one measured line, so the functionals' agreement on their size shows little, and it's their changes between members that test them. The runs have a frozen core, and on our test molecules r²SCAN's 2p shifts of Al, Si, P and S were on average 6 to 7% larger than all-electron PySCF's, by up to 0.6 eV, and some metals' were off by as large a share or more. A small shift whose initial- and final-state parts nearly cancel can be off by a larger one. A member with unlike atoms of an element gives the sort that its note names. Unless the quantity names an element, that atom can be of another element from one member to the next, as the one that binds comes first. Outside metals each face has its own zero, its vacuum level, so a change of binding energy between faces includes that of their potentials, and spectra wouldn't show it as it stands. Members can differ in their site and coverage, and their own records have the known errors."], "members": [{"member": "SiH4", "note": "4f7/2 of surface Ir bonded to H and 9 Ir, and to Si of the species; its sort is unchecked against measurements", "r²SCAN": -0.02, "RPBE": -0.04, "PBEsol": -0.07}, {"member": "GeH4", "note": "4f7/2 of surface Ir bonded to H and 9 Ir, and to Ge of the species; its sort is unchecked against measurements", "r²SCAN": -0.32, "RPBE": -0.32, "PBEsol": -0.33}], "agreement": {"margin": 0.1, "all methods": {"on_each_member's_sign": {"agree": 1, "disagree": 0, "too_close_to_tell": 1}, "on_each_pair's_order": {"agree": 1, "disagree": 0}}, "RPBE against r²SCAN": {"on_each_member's_sign": {"agree": 1, "disagree": 0, "too_close_to_tell": 1}, "on_each_pair's_order": {"agree": 1, "disagree": 0}, "mean_difference": -0.01, "mean_absolute_difference_as_percent_of_the_mean_size": 5.9, "mean_absolute_difference_in_changes_between_members_as_percent_of_their_mean_size": 6.7}, "PBEsol against r²SCAN": {"on_each_member's_sign": {"agree": 1, "disagree": 0, "too_close_to_tell": 1}, "on_each_pair's_order": {"agree": 1, "disagree": 0}, "mean_difference": -0.03, "mean_absolute_difference_as_percent_of_the_mean_size": 17.6, "mean_absolute_difference_in_changes_between_members_as_percent_of_their_mean_size": 13.3}}}]}